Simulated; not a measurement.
{"formula": "Ni6RhGa", "space_group": "C2/m", "property": "relaxed structure and formation energy", "method": {"name": "r²SCAN", "program": "dft", "known_error": "On magnetic metals in our tests, it missed measured formation enthalpies by 0.08 eV per atom and volumes by 2% on average. Its competing phases and elements may have used any of our builds. Put on one zero, their energies agreed within 0.13 meV per atom in nine of ten, but about one magnetic run in fifty ended in another state."}, "notes": ["A learned potential took the relaxation's first steps, and DFT finished it. No distortion of lower symmetry was looked for, except any that an order of spins or orbitals brings, so the crystal may be unstable against one.", "The hull is built from a list of measured and predicted phases of these elements, in the same method. Most of those were relaxed by a learned potential and then loosely by DFT, which in a few left the potential's cell as it was.", "In our tests the cohesive energies of 22 transition metals missed by 0.4 eV per atom on average, and a compound carries its elements' errors in proportion.", "The states at the Fermi level are averaged over about 0.1 eV.", "A label such as Ni1 counts that element's sites, in the structure's order.", "The formation energy is relative to ferromagnetic fcc Ni, fcc Rh and α-Ga.", "Our list of phases has no other structure of this formula, so none was compared.", "The calculation leaves out spin–orbit coupling, which is strong on Rh, and can change or remove the moments, and with them the order and any gap.", "r²SCAN can give a metal moments that are too large, or that the real one lacks, and can choose the wrong order."], "values": {"formation_energy_eV_per_atom": -0.113, "energy_above_hull_meV_per_atom": 72, "cohesive_energy_eV_per_atom": 4.64, "band_gap_eV": 0.0, "states_at_fermi_level_per_eV_per_atom": 1.03, "unenhanced_sommerfeld_coefficient_mJ_per_K2_per_mol_of_atoms": 2.43, "density_g_per_cm3": 9.65, "volume_Å3_per_atom": 11.29, "magnetic_order": "ferromagnetic", "kind_of_order_is_decided_in_this_method": true, "net_moment_μB_per_formula_unit": 4.13, "dimensions_of_bonding": 3, "is_polar": false, "nearest_neighbours_Å": {"Ni–Ga": 2.49, "Ni–Ni": 2.5, "Ni–Rh": 2.52}, "neighbours": {"Ni1": "1 Ga at 2.49 Å, 8 Ni at 2.51 to 2.55 Å and 3 Rh (1 at 2.52 and 2 at 2.53 Å) [cuboctahedron]", "Ni2": "8 Ni (3 at 2.50, 2 at 2.51 and 3 at 2.52 Å), 3 Ga (1 at 2.51 and 2 at 2.52 Å) and 1 Rh at 2.52 Å [cuboctahedron]", "Ni3": "8 Ni at 2.50 to 2.55 Å, 2 Ga at 2.51 Å and 2 Rh at 2.52 Å [cuboctahedron]", "Rh": "12 Ni (8 at 2.52 and 4 at 2.53 Å) [cuboctahedron]", "Ga": "12 Ni (2 at 2.49, 6 at 2.51 and 4 at 2.52 Å) [cuboctahedron]"}, "shortest_distances_of_other_pairs_Å": {"Rh–Ga": 3.55, "Rh–Rh": 3.56, "Ga–Ga": 3.56}, "lowest_mixture_of_other_formulas": [{"formula": "Ni", "share_of_atoms": 0.667}, {"formula": "NiRh6Ga5", "space_group": "Immm", "share_of_atoms": 0.25, "formation_energy_eV_per_atom": -0.647, "structure_is_from": "Alexandria"}, {"formula": "Ni3Ga", "space_group": "Pm-3m", "share_of_atoms": 0.083, "formation_energy_eV_per_atom": -0.278, "structure_is_from": "the Materials Project"}], "energy_above_that_mixture_meV_per_atom": 72}, "structure": {"cell": {"a": 7.973, "b": 3.563, "c": 7.107, "beta": 116.56}, "sites": [["Ni", "4i", 0.2473, 0, 0.8716], ["Ni", "4i", 0.25, 0, 0.3766], ["Ni", "4i", 0.5, 0, 0.7485], ["Rh", "2a", 0, 0, 0], ["Ga", "2c", 0, 0, 0.5]], "relaxed_in": "r²SCAN", "before_relaxation": {"source": "a calculated one from the Alexandria database", "space_group": "C2/m", "cell": {"a": 8.061, "b": 3.606, "c": 7.172, "beta": 116.52}, "sites": [["Ni", "4i", 0.2481, 0, 0.872], ["Ni", "4i", 0.2507, 0, 0.3768], ["Ni", "4i", 0.4999, 0, 0.7489], ["Rh", "2a", 0, 0, 0], ["Ga", "2c", 0, 0, 0.5]]}}, "run_times": {"relaxation_and_ground_state": ["The learned potential PET-OMat, first guess at the structure, which DFT may not use (8 atoms): 6 s on 4 vCPUs (AMD EPYC).", "r²SCAN single point, 2 runs (8 atoms): 14 s (480 k-points, light settings) and 19 s (120 k-points, spin-polarised) on 4 vCPUs (AMD EPYC).", "r²SCAN single point, 41 runs (spin-polarised): from 9 s (8 atoms, 480 k-points, light settings) to 84 s (16 atoms, 288 k-points, light settings) on 16 vCPUs (AMD EPYC), summing to 16 min.", "r²SCAN relaxation, 3 runs (spin-polarised, 5 steps): from 17 s (8 atoms, 450 k-points) to 31 s (16 atoms, 225 k-points) on 16 vCPUs (AMD EPYC), summing to 76 s.", "r²SCAN single point with band energies, 2 runs (8 atoms, 1,176 k-points, bands at 318 k-points, spin-polarised): 24 to 37 s each on 16 vCPUs (AMD EPYC).", "Together these used 5.0 vCPU-hours."]}}